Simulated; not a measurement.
{"formula": "SrFe2As2", "space_group": "Fmmm", "property": "relaxed structure and ground state", "method": {"name": "r²SCAN0", "program": "dft", "in_general": "The crystal is relaxed with density functional theory in a plane-wave PAW code, using r²SCAN0, a hybrid of r²SCAN with a quarter of exact exchange, with spin. DFT starts from a learned potential's guess (PET-MAD or PET-OMat) where that lies near the starting structure, and from the starting structure too where the guess goes far. A few collinear magnetic orders are tried wherever a moment survives, and the relaxation keeps the starting symmetry unless such an order lowers it. All this is at 0 K, for perfectly ordered crystals, without zero-point energy, spin–orbit coupling, a Hubbard U or long-range dispersion forces. Here r²SCAN relaxes each crystal first and searches its magnetic orders. r²SCAN0 then relaxes it again on a coarser k-mesh, and its energy is corrected to the usual mesh by the change that r²SCAN shows between the two. In HSE06, where we tested it, that leaves an error of about 2 meV per atom in an insulator, and up to 20 in a metal. Where both functionals give a crystal no moments and a gap of over 0.15 eV, and r²SCAN shows that the coarser mesh displaces its structure, that is corrected in the same way."}, "caution": "Some of these results are doubtful; see the notes after them.", "values": {"volume_Å3_per_atom": 20.88, "density_g_per_cm3": 5.55, "formation_energy_eV_per_atom": -0.796, "band_gap_eV": 1.34, "least_direct_gap_eV": 1.56, "magnetic_order": "antiferromagnetic", "net_spin_moment_μB_per_formula_unit": 0.0, "largest_atomic_spin_moment_μB": 3.36}, "structure": {"cell": {"a": 5.464, "b": 5.815, "c": 13.141}, "sites": [["Sr", "4a", 0, 0, 0], ["Fe", "8f", 0.25, 0.25, 0.25], ["As", "8i", 0, 0, 0.3633]], "relaxed_in": "r²SCAN0", "starting_structure": "a measured one from the Crystallography Open Database", "before_relaxation": {"space_group": "I4/mmm", "cell": {"a": 3.924, "c": 12.364}, "sites": [["Sr", "2a", 0, 0, 0], ["Fe", "4d", 0, 0.5, 0.25], ["As", "4e", 0, 0, 0.36]]}}, "measured": ["Measured at 297 K, in space group I4/mmm: a = 3.924 Å and c = 12.364 Å (Journal of Physics: Condensed Matter 20, 452201_1, 2008; COD 9016374). The relaxed volume is 9.7% larger. The relaxed crystal is less symmetric than the measured one: its cell's shape differs by strains of up to 4.6%, and its atoms are displaced by up to 0.04 Å."], "notes_on_the_results": {"notes": ["Relaxed SrFe₂As₂: space group Fmmm, 5 atoms in the primitive cell, 20.88 Å³ per atom, 5.55 g/cm³", "The crystal began in space group I4/mmm with 5 atoms in the primitive cell, and lost some of that symmetry.", "Neighbours: Sr has 8 As (4 at 3.27 and 4 at 3.42 Å) [SrAs₈ cube]. Fe has 4 As at 2.49 Å and 4 Fe (2 at 2.73 and 2 at 2.91 Å) [FeAs₄ tetrahedron, angles 107 to 113°]. As has 4 Fe at 2.49 Å and 4 Sr (2 at 3.27 and 2 at 3.42 Å). The shortest Sr–Fe distance is 3.84 Å and Sr–Sr 3.99 Å.", "Formation energy: −0.796 eV per atom, from fcc Sr (space group Fm-3m, ferromagnetic in the lowest state that our search found in r²SCAN0, unlike the real metal), ferromagnetic bcc Fe (space group Im-3m) and grey As (space group R-3m).", "Magnetism: antiferromagnetic, with no net moment. Spins are parallel out to 2.73 Å, and opposed in all of the Fe–Fe pairs at 2.91 Å and in all at 3.99 Å. The spins form alternating (011) layers, 2.7 Å apart. The moments within atomic spheres, whose radii are about 0.4 of each atom's shortest bond and so grow with it, are Fe ±3.36 μB. r²SCAN searched the magnetic orders from ten collinear starts, and its best with opposed spins was then relaxed in r²SCAN0, as were parallel spins. In r²SCAN0 it lies 221 meV per Fe below them, give or take 50 on these k-meshes. So that difference isn't given as the energy between orders. In r²SCAN itself, the best order with opposed spins lies 226 meV per Fe below parallel spins.", "r²SCAN0 began from r²SCAN's result, and ran on a coarser k-mesh. r²SCAN makes this crystal a metal, unlike r²SCAN0, so it can't correct the energy for that mesh, which may leave it off by a few meV per atom.", "r²SCAN had relaxed the crystal to 19.97 Å³ per atom.", "Band gap (r²SCAN0): 1.34 eV, indirect. The least direct gap is 1.56 eV. That is in the zone of the magnetic cell, which is twice as large as the crystal's primitive cell and folds its bands. On this structure r²SCAN has no gap."]}, "run_times": {"this_calculation": ["r²SCAN single point, 16 runs: from 4 s (5 atoms, 400 k-points, light settings) to 16 s (5 atoms, 972 k-points, spin-polarised) on 4 vCPUs (AMD EPYC), summing to 2.1 min.", "r²SCAN single point, 6 runs (spin-polarised): from 8 s (10 atoms, 288 k-points, light settings) to 29 s (20 atoms, 256 k-points) on 16 vCPUs (AMD EPYC), summing to 77 s.", "r²SCAN relaxation, 4 runs (5 atoms, 400 k-points): from 4 s (2 steps) to 21 s (spin-polarised, 8 steps) on 4 vCPUs (AMD EPYC), summing to 41 s.", "r²SCAN relaxation, 3 runs (spin-polarised): from 11 s (5 atoms, 972 k-points, 5 steps) to 27 s (20 atoms, 100 k-points, 5 steps) on 16 vCPUs (AMD EPYC), summing to 57 s.", "r²SCAN0 single point, 2 runs (10 atoms, spin-polarised): 28 s (90 k-points) and 35 s (100 k-points) on 16 vCPUs (AMD EPYC).", "r²SCAN0 single point, 3 runs (spin-polarised): from 64 s (5 atoms, 200 k-points) to 4.7 min (10 atoms, 100 k-points) on 16 vCPUs (AMD EPYC), summing to 8.8 min.", "r²SCAN0 relaxation (10 atoms, 100 k-points, spin-polarised, 5 steps): 3.3 min on 16 vCPUs (AMD EPYC).", "r²SCAN0 relaxation (5 atoms, 200 k-points, spin-polarised, 6 steps): 7.6 min on 16 vCPUs (Intel Xeon).", "r²SCAN single point with band energies, 3 runs (10 atoms, 420 k-points, spin-polarised): from 14 s (bands at 21 k-points) to 22 s (bands at 200 k-points) on 16 vCPUs (AMD EPYC), summing to 51 s.", "r²SCAN0 single point with band energies (10 atoms, 90 k-points, bands at 5 k-points, spin-polarised): 40 s on 16 vCPUs (AMD EPYC).", "Together these used 6.7 vCPU-hours."]}}